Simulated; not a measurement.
{"formula": "Ce2Rh2Ga", "space_group": "P-1", "property": "magnetic moments under pressure", "method": {"name": "r²SCAN, from cells of slightly less and more volume with the shape and atoms relaxed, at 0 K", "program": "dft", "known_error": "In our tests of r²SCAN on three strongly magnetic metals, the net moment's fall with pressure was within 12% of the measured one in two of them, but three times too small in YFe₂, and in 29 crystals whose d ln m/d ln V was 1 or more, another meta-GGA found no magnetic order in half, and typically differed by a factor of two in the rest."}, "notes": ["The remaining notes are on the crystal's structure and ground state.", "The crystal's structure is within 0.1 Å of space group C2/m.", "r²SCAN leaves the 4f electron of trivalent Ce at the Fermi level, which can make an insulator a metal. A partly filled 4f shell has several states in r²SCAN, and a calculation can end in one that is up to 0.1 eV per atom above the lowest.", "r²SCAN can give a metal moments that are too large, or that the real one lacks, and can choose the wrong order."], "caution": "Some of these results are doubtful; see the notes after them.", "structure": {"cell": {"a": 5.369, "b": 5.387, "c": 7.823, "alpha": 87.48, "beta": 87.24, "gamma": 64.85}, "sites": [["Ce", "2i", 0.1547, 0.1518, 0.5822], ["Ce", "2i", 0.3367, 0.3399, 0.1313], ["Rh", "2i", 0.146, 0.638, 0.7731], ["Rh", "2i", 0.3636, 0.8481, 0.2259], ["Ga", "1a", 0, 0, 0], ["Ga", "1h", 0.5, 0.5, 0.5]], "relaxed_in": "r²SCAN", "starting_structure": "a calculated one from the Open Quantum Materials Database"}, "values": {"log_moment_slope_with_log_volume": 9.78, "hydrostatic_bulk_modulus_GPa": 85.8}, "ground_state": {"method": "r²SCAN", "program": "dft", "energy_above_hull_meV_per_atom": 26, "magnetic_order": "antiferromagnetic", "kind_of_order_is_decided_in_this_method": false}, "notes_on_the_results": {"notes": ["With 2% less and more volume (steps of 0.02 in ln V), and the shape and atoms relaxed, in the same magnetic order, the pressure changes by +1.93 and −1.50 GPa, which is a bulk modulus of 85.8 GPa. Each 1% of volume changes a by 0.39%, b by 0.29% and c by 0.31%, and the angles too.", "The integral of the spin density's size, which is 0.26 μB per atom, changes by −16.58% when squeezed and by +22.56% when stretched, so d ln m/d ln V is 9.78.", "Its elastic constants didn't settle whether the structure is mechanically stable, and these results are for it with its symmetry kept.", "The remaining notes are on the crystal's structure and ground state.", "The crystal's relaxation began in space group Cmce with 10 atoms in the primitive cell, and didn't keep that symmetry.", "The magnetic order is undecided, since the lowest states are too close to rank with confidence."]}, "run_times": {"this_property": ["r²SCAN relaxation in a fixed cell, 10 runs (20 atoms, 225 k-points, spin-polarised): from 11 min (3 steps) to 27 min (7 steps) on 16 vCPUs (AMD EPYC), summing to 3.6 h.", "r²SCAN relaxation in a fixed cell (20 atoms, 225 k-points, spin-polarised, 6 steps): 64 min on 32 vCPUs (AMD EPYC).", "r²SCAN relaxation in a fixed cell, with its SCF unconverged (20 atoms, 225 k-points, spin-polarised): 13 min on 16 vCPUs (Intel Xeon).", "Together these used 96 vCPU-hours."]}}